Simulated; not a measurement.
{"formula": "BaSrAgZn", "space_group": "Amm2", "property": "electric field gradients and quadrupole couplings", "method": {"name": "r²SCAN", "program": "dft", "known_error": "In our tests on 74 crystals, 83 quadrupole couplings of various elements lay typically 10% from the measured ones, and within 25% four times in five, though small ones can be far off."}, "notes": ["The gradients are for atoms at rest. Vzz is the tensor's principal value of largest size. A coupling is the size of eQVzz/h, for the isotope's tabulated quadrupole moment Q (Stone, IAEA, INDC(NDS)-0833, 2021)."], "caution": "Some of these results are doubtful; see the notes after them.", "values": {"sites": {"Ba": {"Vzz_1e21_V_per_m2": -2.11, "asymmetry": 0.17, "isotope": "137Ba", "quadrupole_coupling_size_MHz": 12.1, "highest_NQR_line_MHz": 6.06}, "Sr": {"Vzz_1e21_V_per_m2": 2.16, "asymmetry": 0.81, "isotope": "87Sr", "quadrupole_coupling_size_MHz": 15.9, "highest_NQR_line_MHz": 2.51}, "Ag": {"Vzz_1e21_V_per_m2": -6.5, "asymmetry": 0.3}, "Zn": {"Vzz_1e21_V_per_m2": 3.46, "asymmetry": 0.02, "Vzz_axis": "along b", "isotope": "67Zn", "quadrupole_coupling_size_MHz": 10.2, "highest_NQR_line_MHz": 3.07}}}, "structure": {"cell": {"a": 4.699, "b": 4.708, "c": 12.332}, "sites": [["Ba", "2a", 0, 0, 0], ["Sr", "2b", 0.5, 0, 0.2819], ["Ag", "2a", 0, 0, 0.7054], ["Zn", "2b", 0.5, 0, 0.5908]], "relaxed_in": "r²SCAN", "starting_structure": "a calculated one from the Alexandria database"}, "ground_state": {"method": "r²SCAN", "program": "dft", "energy_above_hull_meV_per_atom": 22, "magnetic_order": "none"}, "notes_on_the_results": {"notes": ["At Ba, Sr and Ag, a coarser mesh of k-points may change the gradient by up to a quarter, or by 0.04 × 10²¹ V/m² where it is small.", "Where the asymmetry is near 1, Vzz's sign and axis say little."]}, "run_times": {"this_property": ["r²SCAN single point with electric field gradients, 2 runs (4 atoms): 21 s (2,880 k-points) and 50 s (7,776 k-points) on 16 vCPUs (AMD EPYC)."]}}